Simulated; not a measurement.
{"formula": "Cd3SeS2", "space_group": "Fdd2", "property": "point defect", "of": {"defect": "Se vacancy"}, "method": {"name": "HSE06 supercell at one k-point, with the atoms held where r²SCAN+rVV10 left them after a search in PBEsol, and corrected for its size", "program": "VASP 6.6.1, with our DFT code for the band gap and the permittivities, and pydefect 0.10.1 for the correction", "known_error": "Seven anion vacancies' levels were 0.5 eV from measured ones on average."}, "notes": ["Charges from +2 to 0 were calculated, in a supercell of 72 atoms whose images lie 11.9 Å apart. There, at one mean-value k-point, away from Γ, VASP relaxed seven defect structures with PBEsol, and then, with r²SCAN+rVV10, the best at each charge that the defect held. A relaxation stops, often at its first step in the second functional, once it is predicted to gain under 4 meV more in the first or 8 meV in the second, and that gain is counted. One that runs out of steps may have up to 50 meV left. The size correction (after Kumagai and Oba) uses a static permittivity of 9.3.", "The remaining notes are on the crystal's structure and ground state.", "The gap in r²SCAN+rVV10 is typically 20 to 30% too narrow, by our tests."], "caution": "Some of these results are doubtful; see the notes after them.", "values": {"host_band_gap_eV": 1.89, "stable_charges": [2, 0], "further_charges_may_be_stable": true, "transition_levels": [{"charges": "+2/0", "above_valence_band_eV": 1.27, "below_conduction_band_eV": 0.62}]}, "structure": {"cell": {"a": 8.391, "b": 25.18, "c": 11.857}, "sites": [["Cd", "16b", 0.0003, 0.2462, 0], ["Cd", "16b", 0.007, 0.0815, 0.5045], ["Cd", "16b", 0.0073, 0.4174, 0.5066], ["Se", "16b", 0.0007, 0.3317, 0.1283], ["S", "8a", 0, 0, 0.1292], ["S", "8a", 0, 0, 0.6293], ["S", "16b", 0.0004, 0.1656, 0.1284]], "relaxed_in": "r²SCAN+rVV10", "starting_structure": "a calculated one from the Alexandria database"}, "ground_state": {"method": "r²SCAN+rVV10", "program": "our DFT code", "energy_above_hull_meV_per_atom": 5, "magnetic_order": "none"}, "notes_on_the_results": {"notes": ["VASP then ran HSE06 on three of the defect's structures and on the perfect cell, with the atoms held. Those are the states that were stable in r²SCAN or might become so, and the hybrid hasn't tested any other charge. The valence-band top is the perfect cell's highest level, moved by r²SCAN's step from its k-point to the true top, and the gap of 1.9 eV is HSE06's by our DFT code.", "As the Fermi level rises through the gap, the defect's charge goes from +2 to 0. (+2/0) lies 1.27 eV above the valence-band top and 0.62 eV below the conduction-band bottom. It takes more than one electron at once (negative U), and there the charge +1 lies 0.53 eV higher by a hydrogen-like estimate. No negative state was found to be stable in the gap.", "Counting from the valence-band top, the study from r²SCAN+rVV10's energies, in the same gap, has (+2/0) at 1.01 eV.", "At a charge of +2, its 4 nearest Cd (at first 2.63 Å away) move about 0.6 Å outwards. At a charge of 0, its 4 nearest Cd (at first 2.63 Å away) move by up to 0.4 Å outwards and 0.7 Å inwards.", "No run was made at a negative charge, since the search stops where PBEsol shows no level of the defect's own for more electrons, so such a state isn't ruled out."]}, "run_times": {"this_property": ["Our DFT code, r²SCAN single point (24 atoms, 25 k-points): 76 s on 4 vCPUs (AMD EPYC).", "Our DFT code, r²SCAN single point (24 atoms, 75 k-points): 25 s on 16 vCPUs (AMD EPYC).", "Our DFT code, r²SCAN single point with band energies (24 atoms, 25 k-points, bands at 33 k-points): 31 s on 16 vCPUs (AMD EPYC).", "Our DFT code, r²SCAN single point with band energies (24 atoms, 25 k-points, bands at 4 k-points): 43 s on 4 vCPUs (AMD EPYC).", "Our DFT code, HSE06 single point (24 atoms, 32 k-points): 5.1 min on 32 vCPUs (AMD EPYC).", "Our DFT code, r²SCAN single point with band energies (24 atoms, 32 k-points, bands at 4 k-points): 32 s on 4 vCPUs (AMD EPYC).", "Our DFT code, r²SCAN DFPT Γ-point phonons, permittivity and Born charges with their ground state (24 atoms, 48 k-points, 160-point k-mesh for the density and further k-points of its own for the field's response): 8.0 min on 16 vCPUs (AMD EPYC).", "pydefect, finite-size charge corrections, 8 runs: 2 to 3 s each on 4 vCPUs, summing to 22 s.", "Its runs, timed or not, include those on the perfect crystal, and the semilocal search for the defect's structures."]}}